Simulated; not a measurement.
{"property": "adsorption energy", "adsorbate": "C2H6", "adsorbate_name": "ethane", "adsorbate_formula": "C2H6", "surface": "bare Rh(111)", "series": ["Adsorption of ethyl compounds, EtX, on bare Rh(111), changing the head group X", "Adsorption of the C2 hydrocarbons on bare Rh(111), changing the order of the C–C bond", "Adsorption of C2H6 on the close-packed faces of bare metals, changing the metal"], "definition": "The energy of the slab with one adsorbate, less those of the relaxed clean slab and the free adsorbate, so that a negative one means binding. It has no zero-point, thermal or spin–orbit term.", "method": "Plane-wave PAW DFT, with a dipole correction and Gaussian smearing of 0.2 eV, extrapolated to none. r²SCAN+rVV10 relaxed the slabs at a cutoff of 570 eV with a shifted 2×2 mesh, and their energies are single points with a Γ-centred 3×3 mesh. rev-vdW-DF2 and vdW-DF2 each relaxed the lowest structure and its references again, with no search of its own (so a looser form may be lower in it) and with the slab scaled to its own lattice, at 510 eV (570 for vdW-DF2). The free adsorbate is in a box, at Γ with 0.01 eV of smearing. The DFT code's cutoffs are the middle of a smooth edge, and its single points have its search for lower electronic states. The slab's runs have no spin, though r²SCAN+rVV10 would lower the clean one's free energy at this smearing by 0.10 eV by making it magnetic, which is probably an artefact.", "slab": "The slab was cut from the bulk crystal, with 4 atomic layers. The lowest 2 are held at the bulk's places. Its cell has 64 Rh, and one adsorbate on one side, which is 1.01 per nm².", "search": "The learned potential PET-MAD with D3 and another learned potential proposed poses from 240 starts and 48 further moves. DFT took a few steps in 10 trials, and went on to relax 2. The search was for the whole molecule, and didn't look for its reactions, whose products may lie much lower. Starts were put in contact, so a barrier may lie between the gas and a structure here.", "known_errors": "Against 16 measured energies of NH₃ and small organic molecules on Cu, Ag, Au and Pt, r²SCAN+rVV10 failed our check. It missed them by 0.22 eV on average (31% of their mean), always binding too strongly, and changes between like cases by 0.22 eV (42%). The other methods' errors in the energies were 11% in rev-vdW-DF2, 34% in vdW-DF2 and 55% in RPBE (4 cases). Against the RPA on its own structures, on Cu, Ru, Mo and TiN, r²SCAN+rVV10 bound molecules more strongly by 0.42 eV on average (44%, in 38 cases), and atoms and radicals by 0.45 eV (12%, in 17). rev-vdW-DF2 did so by 21% and 13%. In 70 random cases, two searches that were at least as thorough as this one differed by over 0.05 eV in five (by up to 1.2 eV, or about 50%), and in a sixth only one of them found a minimum with the molecule whole. So a lower structure is missed in a few per cent or more. In 25 cases, 1.3 to 2 times the area moved the energy by 0.02 eV on average (1%), and 0.19 at most. On ten metallic faces two more held layers moved CO's and O's energies by 0.06 eV on average (2%), and by 0.13 at most.", "adsorption_energy_eV": {"r²SCAN+rVV10": -0.4, "rev-vdW-DF2": -0.29, "vdW-DF2": -0.24}, "agreement": "The 3 functionals agree on the sign. They span 0.16 eV, or 40% of r²SCAN+rVV10's value.", "in_r²SCAN+rVV10": {"geometry": {"about": "A bond here is a distance within 0.4 Å of the sum of two covalent radii, or 0.3 Å with H, and a partial one within about 0.7 Å.", "binding": "Its H is near enough to the surface's Rh for a long or partial bond.", "bonds_to_the_surface": {"adsorbate H (which had bonds to 1 C) to surface Rh": {"ang": [2.24], "bond_index_ICOBI": [0.04]}}, "height_of_its_lowest_C_over_the_outermost_Rh_ang": 3.11, "its_most_changed_bonds_free_and_adsorbed_ang": {"C–H": [[1.091, 1.109], [1.091, 1.108], [1.091, 1.092], [1.091, 1.092]], "C–C": [[1.522, 1.516]]}, "largest_move_in_the_slab_but_for_H_ang": {"Rh": 0.02}, "shortest_distance_to_its_periodic_images_ang": 7.64}, "parts_of_the_energy_eV": {"straining_the_slab": 0.0, "straining_the_adsorbate": 0.02, "joining_the_two_in_those_shapes": -0.42}, "rVV10's_term_within_the_whole_eV": -0.25, "bader_charges_e": {"net_on_the_adsorbate's_atoms": 0.0, "at_its_closest_bonds_before_and_after": {"adsorbate H (which had bonds to 1 C)": [-0.02, -0.04], "surface Rh": [-0.06, -0.03]}}, "dipole_of_the_free_adsorbate_debye": 0.0, "work_function_clean_and_covered_eV": [5.23, 4.79], "d_band_centre_of_the_clean_site_from_the_fermi_level_eV": {"Rh": -1.91}, "structure": {"about": "In Å, from the slab's nearest atom, with z along the outward normal.", "cell_ang": [[10.714, 0.0, 0.0], [-5.357, 9.279, 0.0], [0.0, 0.0, 27.0]], "adsorbate": ["C 0.84 -1.87 3.11", "C 0.45 -0.41 3.10", "H 1.49 -2.12 2.25", "H -0.02 -2.53 3.07", "H 1.43 -2.12 4.00", "H -0.19 -0.18 2.22", "H 1.32 0.25 3.05", "H -0.14 -0.14 3.97"], "nearest_atoms_of_the_slab": ["Rh 0.00 0.00 0.00", "Rh 1.34 -2.33 0.00", "Rh -1.35 -2.33 -0.02", "Rh 2.69 0.00 -0.02", "Rh -2.68 0.00 -0.02", "Rh 4.03 -2.32 -0.02", "Rh -1.34 2.32 -0.02", "Rh 2.68 -4.65 -0.02", "Rh 1.34 2.32 -0.02", "Rh 0.00 -4.65 -0.02"]}}, "as_the_other_functionals_relaxed_it": {"rev-vdW-DF2": {"lattice_longer_by_percent": 0.6, "distance_from_its_H_to_Rh_ang": 2.36}, "vdW-DF2": {"lattice_longer_by_percent": 4.3, "binding": "No atom of it is within bonding distance of the surface, and it has no ordinary hydrogen bond.", "distance_from_its_H_to_Rh_ang": 2.63}}, "orbital_levels_from_the_vacuum_eV": {"about": "An empty level within 1.2 eV of the vacuum is left out.", "r²SCAN+rVV10": {"free_adsorbate": {"highest_filled": -8.42}}}, "runs_below": "They are those on the slab with its adsorbate, and any that ran out of memory. The references' had like inputs, and are left out with their warnings. The first steps were stopped after six on purpose, which the DFT code can call a failure.", "run_times": ["relaxations with a learned potential, and not DFT (72 atoms): 17 s on one shared H100.", "search for poses with the learned potential PET-MAD-S 1.6.0 and D3 (72 atoms): 1,253 s on 16 vCPUs (AMD EPYC).", "r²SCAN+rVV10 first steps from several poses in the DFT code, 3 runs (72 atoms): 515 to 1,332 s each on 8 vCPUs (AMD EPYC, Intel Xeon).", "r²SCAN+rVV10 relaxation, 2 runs (72 atoms): 86 to 499 s each on 8 vCPUs (AMD EPYC).", "r²SCAN+rVV10 single point (72 atoms): 687 s on 8 vCPUs (AMD EPYC).", "rev-vdW-DF2 relaxation (72 atoms): 316 s on 8 vCPUs (AMD EPYC).", "rev-vdW-DF2 single point (72 atoms): 136 s on 8 vCPUs (AMD EPYC).", "vdW-DF2 relaxation (72 atoms): 606 s on 8 vCPUs (AMD EPYC).", "vdW-DF2 single point (72 atoms): 336 s on 8 vCPUs (Intel Xeon)."]}